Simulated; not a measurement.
{"formula": "Eu2SnS4", "space_group": "Pbam", "property": "altermagnetism and spin splitting", "method": {"name": "r²SCAN+rVV10", "program": "dft", "known_error": "Its classing of a given order agreed with a second analysis for all 137 antiferromagnets in our tests, so it is as sure as the calculated order and structure."}, "notes": ["The values leave out spin–orbit coupling.", "The remaining notes are on the crystal's structure and ground state.", "r²SCAN can make the volume of a compound of divalent Eu 5% too small."], "caution": "The crystal's structure or ground state is in some doubt; see the notes after the results.", "structure": {"cell": {"a": 7.179, "b": 11.465, "c": 4.062}, "sites": [["Eu", "4g", 0.0902, 0.3182, 0], ["Sn", "2b", 0, 0, 0.5], ["S", "4g", 0.233, 0.0536, 0], ["S", "4h", 0.1288, 0.794, 0.5]], "relaxed_in": "r²SCAN+rVV10", "starting_structure": "a measured one from the Crystallography Open Database"}, "values": {"is_altermagnet": false, "largest_spin_moment_within_a_sphere_μB": 6.67, "best_other_order_less_best_altermagnet_meV_per_magnetic_atom": -11}, "ground_state": {"method": "r²SCAN+rVV10", "program": "dft", "energy_above_hull_meV_per_atom": 16, "magnetic_order": "antiferromagnetic"}, "notes_on_the_results": {"notes": ["In the calculated order, spins are parallel out to 4.06 Å, and opposed in all of the Eu–Eu pairs at 4.37 Å and in none at 5.64 Å. The real crystal's pattern can be another.", "It isn't an altermagnet, since an inversion takes one spin's atoms to the other's, which makes the two spins' bands the same at every k-point. Of the orders that were searched, the best altermagnet lies 11 meV per Eu higher. That compares the best order of each sort on the structure and k-points of the search's rougher runs, and so leaves out what each gains by relaxing.", "The remaining notes are on the crystal's structure and ground state.", "Its volume ends 10% smaller than in the measured structure from which it began, which is beyond the usual error.", "The crystal's relaxation began in space group Pnma with 28 atoms in the primitive cell, and ended within 0.03 Å of the higher symmetry of space group Pbam.", "Learned potentials relaxed some other structures of this formula and put them higher, and DFT didn't calculate them, so one may still be lower.", "r²SCAN puts europium's filled 4f states too high, which often closes a gap. In that functional the crystal's electrons nearly fill whole bands, so the real one may well be a semiconductor.", "Spin–orbit coupling takes the ground state's density of states at the Fermi level from 0.65 to 1.17 per eV per atom. So large a change may come from a sharp peak, and is then unreliable.", "r²SCAN+rVV10 can choose the wrong magnetic order in a metal."]}}